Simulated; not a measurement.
{"formula": "Ca4GeP4", "space_group": "P4_2/nmc", "property": "point defect", "of": {"defect": "Ca on Ge's site"}, "method": {"name": "DD-RSH-CAM supercell at one k-point, with the atoms held where r²SCAN left them after a search in PBEsol, and corrected for its size", "program": "VASP 6.6.1, with our DFT code for the band gap and the permittivities, and pydefect 0.10.1 for the correction"}, "notes": ["Charges from +2 to −2 were calculated, in a supercell of 54 atoms whose images lie 10.4 Å apart. There, at one mean-value k-point, away from Γ, VASP relaxed 16 defect structures with PBEsol, and then, with r²SCAN, the best at each charge that the defect held. A relaxation stops, often at its first step in the second functional, once it is predicted to gain under 4 meV more in the first or 8 meV in the second, and that gain is counted. One that runs out of steps may have up to 50 meV left. The size correction (after Kumagai and Oba) uses a static permittivity of 15.6 to 17.4 by axis, from our DFT code's perturbation theory with r²SCAN. That functional gives this crystal a direct gap of only 0.42 eV, so the permittivity is a rough one, from a coarse k-mesh that avoids the points of high symmetry.", "This Ca has no valence electron left to give once the defect's charge is −2, so at 0 and +2 the further holes are on the host's atoms. Only the nearest neighbours are listed, so longer bonds may be left out."], "caution": "Some of these results are doubtful; see the notes after them.", "values": {"host_band_gap_eV": 0.96, "stable_charges": [2, 0, -2], "transition_levels": [{"charges": "+2/0", "above_valence_band_eV": 0.45, "below_conduction_band_eV": 0.51}, {"charges": "0/-2", "above_valence_band_eV": 0.64, "below_conduction_band_eV": 0.32}]}, "structure": {"origin_choice": 2, "cell": {"a": 8.295, "c": 6.191}, "sites": [["Ca", "8g", 0.25, 0.0184, 0.5696], ["Ge", "2a", 0.75, 0.25, 0.75], ["P", "8g", 0.25, 0.517, 0.0369]], "relaxed_in": "r²SCAN", "starting_structure": "a calculated one from the Alexandria database"}, "ground_state": {"method": "r²SCAN", "program": "our DFT code", "energy_above_hull_meV_per_atom": 26, "magnetic_order": "none"}, "notes_on_the_results": {"notes": ["Those differ slightly, which adds to the error of any difference between the runs, and can by itself fail a check.", "VASP then ran DD-RSH-CAM on five of the defect's structures and on the perfect cell, with the atoms held. Those are the states that were stable in r²SCAN or might become so, and the hybrid hasn't tested any other charge. The valence-band top is the perfect cell's highest level, moved by r²SCAN's step from its k-point to the true top, and the gap of 1.0 eV is DD-RSH-CAM's by our DFT code. DD-RSH-CAM's share of exact exchange falls from 100% at short range to 12% at long range, which is the inverse of the crystal's electronic permittivity, and is half way between at 0.4 Å.", "As the Fermi level rises through the gap, the defect's charge goes from +2 to 0, then −2. (+2/0) lies 0.45 eV above the valence-band top and 0.51 eV below the conduction-band bottom. It takes more than one electron at once (negative U), and there the charge +1 lies 0.17 eV higher. (0/−2) lies 0.64 eV above the valence-band top and 0.32 eV below the conduction-band bottom. It takes more than one electron at once (negative U), and there the charge −1 lies 0.21 eV higher.", "Counting from the valence-band top, the study from r²SCAN's energies, in HSE06's gap of 0.8 eV, has (+2/0) at 0.30 eV; (0/−2) at 0.42 eV. That puts (+2/0) 0.50 eV and (0/−2) 0.38 eV below HSE06's conduction-band bottom.", "At a charge of −2, it has 4 P at 2.63 Å and 4 Ca at 3.03 Å, where Ge had 4 P at 2.34 Å and 4 Ca at 2.98 Å. At a charge of 0, it has 4 P at 2.66 to 3.01 Å and 1 Ca at 3.04 Å, where Ge had 4 P at 2.34 Å and 1 Ca at 2.98 Å (of which 1 P is now 3.81 Å away), and lies 1.8 Å off the site, and one Ca atom has moved 1.9 Å off its site, and two P have formed a bond of 2.25 Å. At a charge of +2, it has 4 P at 2.65 to 3.04 Å and 1 Ca at 3.02 Å, where Ge had 4 P at 2.34 Å and 1 Ca at 2.98 Å, and lies 1.1 Å off the site, and one P atom has moved 1.9 Å off its site, and two P have formed a bond of 2.22 Å.", "The remaining notes are on the crystal's structure and ground state.", "The crystal lies 26 meV per atom above another structure of this formula, one built by analogy with a form of Ca₄SiP₄, in space group P-43n.", "In r²SCAN, a gap as narrow as this crystal's is often half the real one, or less."], "on_the_method": {"known_error": "This sort of defect wasn't checked systematically, but donors' levels deeper than 0.1 eV were 0.4 eV from measured ones on average, and anion vacancies' 0.2 eV."}}, "run_times": {"this_property": ["Our DFT code, r²SCAN DFPT permittivity and Born charges with their ground state (18 atoms, 96 k-points, further k-points of its own for the field's response): 68 s on 16 vCPUs (AMD EPYC).", "Our DFT code, RPA@r²SCAN dielectric matrix at one q-point with its ground state (18 atoms, 2 k-points, 1,777 empty bands, 150 eV screening cutoff): 45 s on 16 vCPUs (AMD EPYC).", "Our DFT code, DD-RSH-CAM single point (18 atoms, 54 k-points): 2.4 min on 16 vCPUs (AMD EPYC).", "Our DFT code, DD-RSH-CAM's screened stand-in single point with band energies (18 atoms, 54 k-points, bands at 2 k-points): 4.1 min on 16 vCPUs (Intel Xeon).", "Our DFT code, r²SCAN single point (18 atoms, 24 k-points): 12 s on 4 vCPUs (AMD EPYC).", "Our DFT code, HSE06 single point with band energies (18 atoms, 54 k-points, bands at 2 k-points): 2.9 min on 16 vCPUs (AMD EPYC).", "Our DFT code, r²SCAN single point with band energies (18 atoms, 54 k-points, bands at 4 k-points): 13 s on 4 vCPUs (AMD EPYC).", "Our DFT code, r²SCAN DFPT permittivity and Born charges with their ground state (18 atoms, 36 k-points): 2.4 min on 16 vCPUs (AMD EPYC).", "Our DFT code, r²SCAN DFPT Γ-point phonons with their ground state (18 atoms, 36 k-points): 11 min on 16 vCPUs (AMD EPYC).", "pydefect, finite-size charge corrections, 21 runs: 2 to 3 s each on 4 vCPUs, summing to 45 s.", "Its runs, timed or not, include those on the perfect crystal, and the semilocal search for the defect's structures."]}}